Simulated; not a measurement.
{"formula": "(NH4)2VOF4·H2O", "space_group": "P2_1/c", "property": "electric field gradients and quadrupole couplings", "method": {"name": "r²SCAN+U+rVV10 (U = 1 eV on V)", "program": "dft", "known_error": "In our tests on 74 crystals, none a known magnet or with a U, 83 quadrupole couplings lay typically 10% from the measured ones, but small ones can be far off, and in four salts with nearly degenerate d orbitals Fe's Mössbauer splittings were mostly 1.6 to 3 times too large."}, "notes": ["The gradients are for atoms at rest. Vzz is the tensor's principal value of largest size. A coupling is the size of eQVzz/h, for the isotope's tabulated quadrupole moment Q (Stone, IAEA, INDC(NDS)-0833, 2021). A site's number counts its element's sites in the structure's order.", "The gradients are those of the magnetic state, whose order, uneven filling of the orbitals or slight distortion can give a site a gradient or an asymmetry that the structure's symmetry forbids. Where it makes a site's atoms differ, the largest is given. An NQR line leaves out the hyperfine field of that order, which would split it.", "Our tests had no ²H, and no ¹⁴N in a molecule. Where water or a CH₃, NH₃ or NH₄ group turns, a measured coupling is an average, and can be far smaller.", "The remaining notes are on the crystal's structure and ground state.", "r²SCAN+U+rVV10 can choose the wrong magnetic order, or give one to a crystal that really has none.", "A U can give moments to a compound with one d electron that really has none, as it does the metal SrVO₃, and VO₂, whose ions really pair."], "caution": "Some of these results are doubtful; see the notes after them.", "structure": {"cell": {"a": 7.068, "b": 9.676, "c": 9.449, "beta": 98.57}, "sites": [["N", "4e", 0.1339, 0.1781, 0.0479], ["N", "4e", 0.2777, 0.6113, 0.8613], ["H", "4e", -0.0032, 0.6577, 0.4223], ["H", "4e", 0.1288, 0.148, 0.9425], ["H", "4e", 0.1394, 0.6006, 0.8083], ["H", "4e", 0.166, 0.2181, 0.5567], ["H", "4e", 0.2428, 0.1279, 0.1118], ["H", "4e", 0.3071, 0.5362, 0.9389], ["H", "4e", 0.289, 0.7073, 0.9073], ["H", "4e", 0.3738, 0.6038, 0.7907], ["H", "4e", 0.4546, 0.2307, 0.8272], ["H", "4e", 0.4394, 0.6233, 0.5602], ["V", "4e", 0.2772, 0.5393, 0.2373], ["O", "4e", 0.158, 0.6601, 0.1488], ["O", "4e", 0.4562, 0.1343, 0.8597], ["F", "4e", 0.0837, 0.0924, 0.7666], ["F", "4e", 0.2588, 0.6035, 0.4309], ["F", "4e", 0.3282, 0.0749, 0.5803], ["F", "4e", 0.4668, 0.1169, 0.2437]], "relaxed_in": "r²SCAN+U+rVV10 (U = 1 eV on V)", "starting_structure": "a calculated one from the Materials Project"}, "values": {"sites": {"N1": {"Vzz_1e21_V_per_m2": -0.72, "asymmetry": 0.84, "isotope": "14N", "quadrupole_coupling_size_MHz": 0.355, "highest_NQR_line_MHz": 0.341}, "N2": {"Vzz_1e21_V_per_m2": -0.7, "asymmetry": 0.86, "isotope": "14N", "quadrupole_coupling_size_MHz": 0.346, "highest_NQR_line_MHz": 0.334}, "H1": {"Vzz_1e21_V_per_m2": 3.06, "asymmetry": 0.02, "isotope": "2H", "quadrupole_coupling_size_MHz": 0.211, "highest_NQR_line_MHz": 0.159}, "H2": {"Vzz_1e21_V_per_m2": 2.69, "asymmetry": 0.01, "isotope": "2H", "quadrupole_coupling_size_MHz": 0.186, "highest_NQR_line_MHz": 0.14}, "H3": {"Vzz_1e21_V_per_m2": 2.58, "asymmetry": 0.02, "isotope": "2H", "quadrupole_coupling_size_MHz": 0.178, "highest_NQR_line_MHz": 0.135}, "H4": {"Vzz_1e21_V_per_m2": 2.84, "asymmetry": 0.0, "isotope": "2H", "quadrupole_coupling_size_MHz": 0.196, "highest_NQR_line_MHz": 0.147}, "H5": {"Vzz_1e21_V_per_m2": 2.98, "asymmetry": 0.02, "isotope": "2H", "quadrupole_coupling_size_MHz": 0.206, "highest_NQR_line_MHz": 0.155}, "H6": {"Vzz_1e21_V_per_m2": 2.7, "asymmetry": 0.02, "isotope": "2H", "quadrupole_coupling_size_MHz": 0.186, "highest_NQR_line_MHz": 0.141}, "H7": {"Vzz_1e21_V_per_m2": 3.06, "asymmetry": 0.01, "isotope": "2H", "quadrupole_coupling_size_MHz": 0.211, "highest_NQR_line_MHz": 0.159}, "H8": {"Vzz_1e21_V_per_m2": 3.07, "asymmetry": 0.01, "isotope": "2H", "quadrupole_coupling_size_MHz": 0.212, "highest_NQR_line_MHz": 0.16}, "H9": {"Vzz_1e21_V_per_m2": 3.35, "asymmetry": 0.13, "isotope": "2H", "quadrupole_coupling_size_MHz": 0.232, "highest_NQR_line_MHz": 0.181}, "H10": {"Vzz_1e21_V_per_m2": 3.37, "asymmetry": 0.13, "isotope": "2H", "quadrupole_coupling_size_MHz": 0.233, "highest_NQR_line_MHz": 0.182}, "V": {"Vzz_1e21_V_per_m2": 4.81, "asymmetry": 0.12, "Vzz_axis": "towards a neighbouring O", "isotope": "51V", "quadrupole_coupling_size_MHz": 6.04, "highest_NQR_line_MHz": 1.29}, "O1": {"Vzz_1e21_V_per_m2": -2.4, "asymmetry": 0.07, "isotope": "17O", "quadrupole_coupling_size_MHz": 1.48, "highest_NQR_line_MHz": 0.444}, "O2": {"Vzz_1e21_V_per_m2": -13.4, "asymmetry": 0.76, "isotope": "17O", "quadrupole_coupling_size_MHz": 8.31, "highest_NQR_line_MHz": 2.29}, "F1": {"Vzz_1e21_V_per_m2": 6.31, "asymmetry": 0.54}, "F2": {"Vzz_1e21_V_per_m2": 5.69, "asymmetry": 0.39}, "F3": {"Vzz_1e21_V_per_m2": 6.26, "asymmetry": 0.37}, "F4": {"Vzz_1e21_V_per_m2": 6.92, "asymmetry": 0.6}}}, "ground_state": {"method": "r²SCAN+U+rVV10", "program": "dft", "energy_above_hull_meV_per_atom": 8, "magnetic_order": "ferromagnetic", "kind_of_order_is_decided_in_this_method": false}, "notes_on_the_results": {"notes": ["Among the atoms of V, Vzz lies along 2 different directions.", "By Löwdin's projections, V's d orbitals hold 3.16 electrons, and dxy + dx²−y² − (dxz + dyz)/2 − dz² is +0.27, with z along the axis of Vzz. These counts move charge from anions to cations, so they compare only between sites with like neighbours, and to about 0.03 electron. A positive imbalance makes Vzz more positive, but uneven p orbitals, which aren't counted, often outweigh it.", "Where the asymmetry is near 1, Vzz's sign and axis say little.", "The remaining notes are on the crystal's structure and ground state.", "The magnetic order is undecided, since the lowest states are too close to rank with confidence.", "The electrons with a U may settle in several states, and this is the lowest that a search found in this cell."]}, "run_times": {"this_property": ["r²SCAN+U+rVV10 single point with electric field gradients (76 atoms, 60 k-points, spin-polarised): 68 s on 16 vCPUs (AMD EPYC).", "r²SCAN+U+rVV10 single point (76 atoms, 60 k-points, spin-polarised): 70 s on 16 vCPUs (AMD EPYC).", "Together these used 37 vCPU-minutes."]}}